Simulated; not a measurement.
{"series": "As on B's site in different crystals, at a charge of +1, as a scatterer of heat", "what_changes": "the host, in order of its own conductivity", "about": "These values are gathered from the members' own records, and the series may have further members that aren't given here. A pair of members is compared in the methods that have both. The methods disagree on it if two put it in opposite orders, each by more than any stated margin, and it's otherwise too close to tell if one is within that margin. Signs are counted likewise. A percentage is null where the mean size is within the margin. Agreement between methods doesn't show that they're right.", "quantities": [{"quantity": "the thermal resistivity that 1e20 defects per cm³ add at 300 K, in m K/kW", "methods_and_checks": ["Each value is from VASP's force constants in that method, our T-matrix for one defect, and phono3py's Boltzmann equation, with our own sum over the three lowest branches. HSE06 and PBEsol take part of their force constants from r²SCAN, so the three aren't independent. Scattering by free carriers is left out, and for dopants that give them the measured added resistivity is typically four times r²SCAN's. For other impurities r²SCAN's is typically off by a factor of 1.6, either way. Both missed our pass mark of 1.5. Defects nearly always lower the conductivity, so the tally of signs says little here."], "members": [{"member": "BP", "r²SCAN": 4.98, "HSE06": 4.62, "PBEsol": 4.74}, {"member": "cubic BN", "r²SCAN": 2.22, "HSE06": 2.04, "PBEsol": 2.16}], "agreement": {"all methods": {"on_each_member's_sign": {"agree": 2, "disagree": 0}, "on_each_pair's_order": {"agree": 1, "disagree": 0}}, "HSE06 against r²SCAN": {"on_each_member's_sign": {"agree": 2, "disagree": 0}, "on_each_pair's_order": {"agree": 1, "disagree": 0}, "mean_difference": -0.27, "mean_absolute_difference_as_percent_of_the_mean_size": 7.5, "mean_absolute_difference_in_changes_between_members_as_percent_of_their_mean_size": 6.5}, "PBEsol against r²SCAN": {"on_each_member's_sign": {"agree": 2, "disagree": 0}, "on_each_pair's_order": {"agree": 1, "disagree": 0}, "mean_difference": -0.15, "mean_absolute_difference_as_percent_of_the_mean_size": 4.2, "mean_absolute_difference_in_changes_between_members_as_percent_of_their_mean_size": 6.5}}}, {"quantity": "the fall in the conductivity, as a mean over directions, at 300 K with 1e20 defects per cm³, in per cent", "methods_and_checks": ["Each value is from VASP's force constants in that method, our T-matrix for one defect, and phono3py's Boltzmann equation, with our own sum over the three lowest branches. HSE06 and PBEsol take part of their force constants from r²SCAN, so the three aren't independent. Scattering by free carriers is left out, and for dopants that give them the measured added resistivity is typically four times r²SCAN's. For other impurities r²SCAN's is typically off by a factor of 1.6, either way. Both missed our pass mark of 1.5. Defects nearly always lower the conductivity, so the tally of signs says little here."], "members": [{"member": "BP", "r²SCAN": 69.2, "HSE06": 70.3, "PBEsol": 69.2}, {"member": "cubic BN", "r²SCAN": 63.7, "HSE06": 64.2, "PBEsol": 64.5}], "agreement": {"margin": 1.0, "all methods": {"on_each_member's_sign": {"agree": 2, "disagree": 0}, "on_each_pair's_order": {"agree": 1, "disagree": 0}}, "HSE06 against r²SCAN": {"on_each_member's_sign": {"agree": 2, "disagree": 0}, "on_each_pair's_order": {"agree": 1, "disagree": 0}, "mean_difference": 0.8, "mean_absolute_difference_as_percent_of_the_mean_size": 1.2, "mean_absolute_difference_in_changes_between_members_as_percent_of_their_mean_size": 10.9}, "PBEsol against r²SCAN": {"on_each_member's_sign": {"agree": 2, "disagree": 0}, "on_each_pair's_order": {"agree": 1, "disagree": 0}, "mean_difference": 0.4, "mean_absolute_difference_as_percent_of_the_mean_size": 0.6, "mean_absolute_difference_in_changes_between_members_as_percent_of_their_mean_size": 14.5}}}, {"quantity": "the guest's mean stiffness against being moved alone, as a change in per cent from that of the atom that it replaces", "methods_and_checks": ["Each value is from VASP's force constants in that method, our T-matrix for one defect, and phono3py's Boltzmann equation, with our own sum over the three lowest branches. HSE06 and PBEsol take part of their force constants from r²SCAN, so the three aren't independent. Scattering by free carriers is left out, and for dopants that give them the measured added resistivity is typically four times r²SCAN's. For other impurities r²SCAN's is typically off by a factor of 1.6, either way. Both missed our pass mark of 1.5."], "members": [{"member": "BP", "r²SCAN": 0.0, "HSE06": 0.0, "PBEsol": -2.0}, {"member": "cubic BN", "r²SCAN": 28.0, "HSE06": 28.0, "PBEsol": 22.0}], "agreement": {"margin": 2.0, "all methods": {"on_each_member's_sign": {"agree": 1, "disagree": 0, "too_close_to_tell": 1}, "on_each_pair's_order": {"agree": 1, "disagree": 0}}, "HSE06 against r²SCAN": {"on_each_member's_sign": {"agree": 1, "disagree": 0, "too_close_to_tell": 1}, "on_each_pair's_order": {"agree": 1, "disagree": 0}, "mean_difference": 0.0, "mean_absolute_difference_as_percent_of_the_mean_size": 0.0, "mean_absolute_difference_in_changes_between_members_as_percent_of_their_mean_size": 0.0}, "PBEsol against r²SCAN": {"on_each_member's_sign": {"agree": 1, "disagree": 0, "too_close_to_tell": 1}, "on_each_pair's_order": {"agree": 1, "disagree": 0}, "mean_difference": -4.0, "mean_absolute_difference_as_percent_of_the_mean_size": 28.6, "mean_absolute_difference_in_changes_between_members_as_percent_of_their_mean_size": 14.3}}}]}